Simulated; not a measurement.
{"formula": "Na2SnS3·7H2O", "space_group": "P-1", "property": "Mössbauer parameters", "of": {"nucleus": "119Sn"}, "method": {"name": "r²SCAN+rVV10", "program": "dft", "known_error": "In our tests its isomer shifts missed 27 measured ones by 0.12 mm/s on average, and its splittings were typically a quarter off, and too large for tin(II)."}, "notes": ["The parameters are for atoms at rest. Velocities are for the γ ray of 23.87 keV. The splitting has the sign of eQVzz, for the excited level's tabulated quadrupole moment Q of −132 mb (Stone, IAEA, INDC(NDS)-0833, 2021).", "The isomer shift is against CaSnO₃ or SnO₂, from the density at the nucleus by a straight line that is fitted to the measured shifts of 27 sites. How well it ranks similar crystals hasn't been tested.", "Spin–orbit coupling is left out, which can move the gradients at and beside Sn. In our tests it moved some heavy elements' by next to nothing, and Bi's in Bi₂Se₃ by over half.", "Where the asymmetry is near 1, the signs and Vzz's axis say little.", "The remaining notes are on the crystal's structure and ground state.", "The gap in r²SCAN+rVV10 is typically 20 to 30% too narrow, by our tests."], "values": {"sites": {"Sn": {"isomer_shift_mm_per_s": 1.31, "quadrupole_splitting_mm_per_s": 1.23, "Vzz_1e21_V_per_m2": -13.4, "asymmetry": 0.82, "Vzz_axis": "at 16° to its shortest bond (to S)"}}}, "structure": {"cell": {"a": 6.902, "b": 9.595, "c": 10.104, "alpha": 92.22, "beta": 92.7, "gamma": 106.87}, "sites": [["Na", "2i", 0.0981, 0.4737, 0.1575], ["Na", "2i", 0.2906, 0.3674, 0.4432], ["Sn", "2i", 0.4332, 0.0953, 0.8804], ["O", "2i", 0.0335, 0.2147, 0.5648], ["O", "2i", 0.0474, 0.3592, 0.9377], ["O", "2i", 0.1621, 0.2563, 0.2336], ["O", "2i", 0.1688, 0.5696, 0.3815], ["O", "2i", 0.2459, 0.656, 0.8023], ["O", "2i", 0.4156, 0.4868, 0.6478], ["O", "2i", 0.4971, 0.7856, 0.5074], ["H", "2i", 0.0376, 0.1784, 0.2458], ["H", "2i", 0.0385, 0.7407, 0.0579], ["H", "2i", 0.0706, 0.8555, 0.4911], ["H", "2i", 0.0643, 0.618, 0.3918], ["H", "2i", 0.0901, 0.1548, 0.6221], ["H", "2i", 0.1833, 0.3504, 0.9239], ["H", "2i", 0.2417, 0.2065, 0.1838], ["H", "2i", 0.2644, 0.756, 0.777], ["H", "2i", 0.2908, 0.6456, 0.4162], ["H", "2i", 0.3271, 0.6626, 0.8861], ["H", "2i", 0.3492, 0.5514, 0.6927], ["H", "2i", 0.4319, 0.1392, 0.5511], ["H", "2i", 0.4411, 0.8389, 0.5722], ["H", "2i", 0.444, 0.4292, 0.7201], ["S", "2i", 0.255, 0.9753, 0.6833], ["S", "2i", 0.2598, 0.98, 0.074], ["S", "2i", 0.5038, 0.3466, 0.9167]], "relaxed_in": "r²SCAN+rVV10", "starting_structure": "a calculated one from the Alexandria database"}, "ground_state": {"method": "r²SCAN+rVV10", "program": "dft", "energy_above_hull_meV_per_atom": 6, "magnetic_order": "none"}, "notes_on_the_results": {"notes": ["By Löwdin's projections, Sn's valence shell holds 1.16 s and 1.98 p electrons, of which the p orbital along the axis of Vzz holds 0.70 electrons, and the two across it 0.64 each on average. These counts move charge from anions to cations, so they compare only between sites with like neighbours, and to about 0.03 electron. In our tests an imbalance of under 0.2 electron followed the gradient poorly. In a few test crystals an s electron was worth about +3.6 mm/s of shift, and a p electron −0.4."]}, "run_times": {"this_property": ["r²SCAN+rVV10 single point with electric field gradients (54 atoms, 72 k-points): 43 s on 16 vCPUs (Intel Xeon).", "r²SCAN+rVV10 single point (54 atoms, 72 k-points): 52 s on 16 vCPUs (Intel Xeon).", "Together these used 25 vCPU-minutes."]}}